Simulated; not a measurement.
{"formula": "KMnZrSe3", "space_group": "Cmcm", "property": "electric field gradients and quadrupole couplings", "method": {"name": "r²SCAN+rVV10", "program": "dft", "known_error": "In our tests on 74 crystals, none a known magnet or with a U, 83 quadrupole couplings lay typically 10% from the measured ones, but small ones can be far off, and in four salts with nearly degenerate d orbitals Fe's Mössbauer splittings were mostly 1.6 to 3 times too large."}, "notes": ["The gradients are for atoms at rest. Vzz is the tensor's principal value of largest size. A coupling is the size of eQVzz/h, for the isotope's tabulated quadrupole moment Q (Stone, IAEA, INDC(NDS)-0833, 2021). A site's number counts its element's sites in the structure's order.", "The gradients are those of the magnetic state, whose order, uneven filling of the orbitals or slight distortion can give a site a gradient or an asymmetry that the structure's symmetry forbids. Where it makes a site's atoms differ, the largest is given. An NQR line leaves out the hyperfine field of that order, which would split it.", "The remaining notes are on the crystal's structure and ground state.", "Without a U, r²SCAN+rVV10 can turn an insulating sulfide or selenide with moments into a metal, as r²SCAN did GaV₄S₈ in our tests, though most such metals had no gap in HSE06 either.", "r²SCAN+rVV10 can give a metal moments that are too large, or that the real one lacks, and can choose the wrong order."], "caution": "Some of these results are doubtful; see the notes after them.", "values": {"sites": {"K": {"Vzz_1e21_V_per_m2": 0.58, "asymmetry": 0.7, "isotope": "39K", "quadrupole_coupling_size_MHz": 0.843, "highest_NQR_line_MHz": 0.455}, "Mn": {"Vzz_1e21_V_per_m2": -3.32, "asymmetry": 0.29, "Vzz_axis": "along c", "isotope": "55Mn", "quadrupole_coupling_size_MHz": 26.5, "highest_NQR_line_MHz": 7.83}, "Zr": {"Vzz_1e21_V_per_m2": 1.7, "asymmetry": 0.37, "isotope": "91Zr", "quadrupole_coupling_size_MHz": 7.22, "highest_NQR_line_MHz": 2.11}, "Se1": {"Vzz_1e21_V_per_m2": 1.26, "asymmetry": 0.26}, "Se2": {"Vzz_1e21_V_per_m2": -1.85, "asymmetry": 0.43}}}, "structure": {"cell": {"a": 3.943, "b": 14.589, "c": 10.309}, "sites": [["K", "4c", 0, 0.2553, 0.25], ["Mn", "4c", 0, 0.5382, 0.25], ["Zr", "4a", 0, 0, 0], ["Se", "4c", 0, 0.9333, 0.25], ["Se", "8f", 0, 0.3723, 0.549]], "relaxed_in": "r²SCAN+rVV10", "starting_structure": "a calculated one from the Alexandria database"}, "ground_state": {"method": "r²SCAN+rVV10", "program": "dft", "energy_above_hull_meV_per_atom": 18, "magnetic_order": "ferrimagnetic", "kind_of_order_is_decided_in_this_method": false}, "notes_on_the_results": {"notes": ["By Löwdin's projections, Mn's d orbitals hold 5.55 electrons, and dxy + dx²−y² − (dxz + dyz)/2 − dz² is −0.10, with z along the axis of Vzz. These counts move charge from anions to cations, so they compare only between sites with like neighbours, and to about 0.03 electron. A positive imbalance makes Vzz more positive, but uneven p orbitals, which aren't counted, often outweigh it.", "At K, Zr, Se1 and Se2, a coarser mesh of k-points may change the gradient by up to a quarter, or by 0.04 × 10²¹ V/m² where it is small.", "The remaining notes are on the crystal's structure and ground state.", "The magnetic order is undecided, since the lowest states are too close to rank with confidence."]}, "run_times": {"this_property": ["r²SCAN+rVV10 single point with electric field gradients, 2 runs (12 atoms, spin-polarised): 75 s (320 k-points) and 3.0 min (800 k-points) on 16 vCPUs (Intel Xeon).", "r²SCAN+rVV10 single point (12 atoms, 320 k-points, spin-polarised): 94 s on 16 vCPUs (Intel Xeon).", "Together these used 94 vCPU-minutes."]}}